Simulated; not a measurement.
{"formula": "Zr3Ni4Bi2Sb2", "space_group": "I-42m", "property": "dielectric response", "method": {"name": "r²SCAN perturbation theory, at 0 K", "program": "dft", "known_error": "In our tests of r²SCAN on salts of Pb or Bi, without spin–orbit coupling, the static permittivity was typically 17% from the measured one and up to 68% (12 crystals), and the electronic permittivity was typically 26% too low where it was over 10 (6 crystals)."}, "notes": ["The indices and the reflectance, at normal incidence, hold well below the gap and above the vibrations, and the polarisability is by Clausius and Mossotti's relation. A single permittivity is a mean over directions, and the single index and the reflectance follow from the mean electronic permittivity. The principal indices are listed lowest first, and the birefringence is their spread.", "Tensors have x along a and y in the plane of a and b, and a Born tensor is that of the atom at its site's listed position, with a row for each direction of the field. An element's sites are numbered in the structure's order.", "The listed frequencies are harmonic, at Γ and transverse, with each degenerate set given once. Stability away from Γ wasn't calculated.", "The static permittivity is for a cell that keeps its shape, so it leaves out any part from a piezoelectric strain."], "caution": "Some of these results are doubtful; see the notes after them.", "values": {"static_permittivity": 23.3, "electronic_permittivity": 19.2, "ionic_permittivity": 4.12, "refractive_index": 4.38, "principal_refractive_indices": [4.304, 4.415, 4.415], "birefringence": 0.111, "reflectance_below_the_gap": 0.395, "electronic_polarisability_Å3_per_formula_unit": 46.7, "static_permittivity_tensor": [[23.7, 0, 0], [0, 23.7, 0], [0, 0, 22.5]], "electronic_permittivity_tensor": [[19.5, 0, 0], [0, 19.5, 0], [0, 0, 18.5]], "born_charges_e": [{"site": "Zr1", "mean": 2.74, "tensor": [[3.05, 0, 0], [0, 3.05, 0], [0, 0, 2.12]]}, {"site": "Zr2", "mean": 2.46, "tensor": [[2.39, 0.49, 0], [-0.49, 2.39, 0], [0, 0, 2.58]]}, {"site": "Ni", "mean": -2.99, "tensor": [[-3.0, 0.34, -0.06], [0.34, -3.0, -0.06], [-0.55, -0.55, -2.97]]}, {"site": "Bi", "mean": 1.35, "tensor": [[1.24, 0.01, 0], [0.01, 1.24, 0], [0, 0, 1.58]]}, {"site": "Sb", "mean": 0.8, "tensor": [[1.19, 0, 0], [0, 0.49, 0], [0, 0, 0.72]]}], "infrared_active_frequencies_cm-1": [87, 93, 98, 115, 161, 164, 170, 192, 202, 215, 219, 224, 228, 236], "permittivity_that_each_adds": [0.09, 0.0, 0.06, 0.01, 0.21, 0.11, 0.12, 0.03, 0.14, 0.5, 0.82, 0.95, 0.11, 0.97], "other_optical_frequencies_cm-1": [86, 153, 171, 195, 202, 207, 228], "highest_polar_longitudinal_frequency_cm-1": 249}, "structure": {"cell": {"a": 6.155, "c": 12.026}, "sites": [["Zr", "2a", 0, 0, 0], ["Zr", "4d", 0, 0.5, 0.25], ["Ni", "8i", 0.2365, 0.2365, 0.1256], ["Bi", "4e", 0, 0, 0.2686], ["Sb", "4c", 0, 0.5, 0]], "relaxed_in": "r²SCAN", "starting_structure": "a calculated one from the Open Quantum Materials Database"}, "ground_state": {"method": "r²SCAN", "program": "dft", "energy_above_hull_meV_per_atom": 20, "magnetic_order": "none"}, "notes_on_the_results": {"notes": ["The k-mesh may be coarse for the vibrations. It wasn't refined further, since a small error in their forces would change the static permittivity by under 4%.", "The least direct gap is only 1.05 eV in r²SCAN, whose gaps are usually too narrow, and spin–orbit coupling is left out, so the electronic permittivity and the figures that follow from it may be far off.", "Of the 4.12 that the ions add to the mean permittivity, 0.97 comes from the vibration at 236 cm⁻¹ (kinetic energy 53% Ni and 36% Zr), 0.95 from that at 224 cm⁻¹ (49% Zr and 42% Ni) and 0.82 from that at 219 cm⁻¹ (49% Zr, 35% Ni and 12% Bi). The lowest vibration that adds 0.1 or more is at 161 cm⁻¹ (62% Ni and 34% Zr), and adds 0.21. The polar vibrations' mean frequency, weighted by what each adds and taken over inverse squares, is 207 cm⁻¹. That leaves out those under 98 cm⁻¹, which together add only 0.09.", "The lowest optical vibration's kinetic energy is 95% Bi, and the highest one's 53% Ni and 36% Zr.", "The remaining notes are on the crystal's structure and ground state.", "The crystal lies 20 meV per atom above another structure of this formula, one from OQMD in space group I-42m too but with its atoms arranged differently.", "Without spin–orbit coupling, a narrow gap in r²SCAN of a compound of Sb, Te, Hg or Tl can be too wide as well as too narrow."]}, "run_times": {"this_property": ["r²SCAN DFPT Γ-point phonons, permittivity and Born charges with their ground state (11 atoms, 5×5×5 k-mesh, further k-points of its own for the field's response): 87 s on 16 vCPUs (Intel Xeon)."]}}